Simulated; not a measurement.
{"material": "amorphous SiO₂/largely crystalline HfO₂ with an oxide layer of 75% W and 25% Na", "family": "dipole layers between amorphous silica and largely crystalline hafnia", "design": {"dopant": "W", "codopant": "Na", "share": 25}, "added_cations_1e14_per_cm2": {"Na": 1.81, "W": 5.44}, "method": "Learned potentials made this structure. NEP89 quenched the two films, and PET-MAD relaxed them, and then, with every mass set to 25 u, melted the middle of the stack at 5000 K, held it at 3200 K for 4.5 ps, cooled it to 1400 K in 9 ps and then to 100 K, and relaxed it. r²SCAN at 500 eV (PAW, Γ point, dipole correction) then relaxed it for up to 12 steps, towards 0.12 eV/Å. Atoms tagged 0 stayed where the potentials put them, and those tagged 2 moved as one body. The undoped stacks' and crystalline oxides' values were calculated beforehand in the DFT code, with the same PAW files. A threshold shift is the vacuum step of a blank, which is the same stack with a layer of HfO₂, less this stack's.", "check_against_measurements": "This method missed its check: for six elements, differences between mean shifts were 0.32 V off, where 0.25 was allowed and predicting no change gives 0.44. That supports a large change's direction, and not its size. The other quantities are unchecked. No measured shift was compared for Na. No measured shift was compared for W.", "limits": "There is no silicon channel, gate metal or fixed charge, and the layer was put at the interface by hand. The potentials have no explicit long-range electrostatics. PET-MAD's energies favour large dipoles more than r²SCAN's do, so it probably exaggerates differences between layers. The slab's free faces can set its gap. The melt's height is fixed by an assumed volume for each oxide, which the added thickness mostly repeats.", "note": "This is one small glass. Its step scatters from glass to glass by 0.6 to 1.2 V, depending on the layer, so only the mean of many is a prediction. A state's shares are as the DFT code divides it among the atoms, and another division would give other shares.", "zero_of_the_shifts": "The blank only adds HfO₂ to HfO₂, which should shift nothing, yet its vacuum step lies 0.26 ± 0.05 V from that of the stack with no layer, for an unknown cause. So the zero of these shifts is unsure by about that much, and those from the blank were mostly more negative than the measured ones.", "threshold_shift_of_all_cells_V": {"mean": -0.614, "standard_error": 0.08, "cells": 126, "mean_from_the_stack_with_no_layer": -0.355}, "r2SCAN": {"vacuum_step_hafnia_less_silica_eV": -1.309, "slab_gap_eV": 2.55, "highest_filled_state_shares": {"O": 0.93, "Si": 0.05, "Hf": 0.0, "W": 0.0, "Na": 0.01}, "lowest_empty_state_shares": {"O": 0.41, "Si": 0.0, "Hf": 0.03, "W": 0.56, "Na": 0.0}, "threshold_shift_V": -0.284, "largest_force_left_eV_per_angstrom": 0.43, "dopants": {"Na": {"effective_coordination_number": 3.61, "oxygen_bond_angstrom": 2.308, "share_of_its_oxygens_on_Si": 0.5, "share_of_its_oxygens_on_Hf": 0.0}, "W": {"effective_coordination_number": 4.2, "oxygen_bond_angstrom": 1.812, "share_of_its_oxygens_on_Si": 0.08, "share_of_its_oxygens_on_Hf": 0.5}}, "Si_O_Si_bridges": 46, "oxygens_on_one_Si": 4, "O_O_bonds": 0}, "structure_from_the_learned_potentials": {"cell_angstrom": [10.5, 10.5, 30.0], "elements": "O O O Si O Si O Si O O O Si Si O Si O Si O O Si O O O Si Si O O O Si Si O Si O Si O Si O Si O Si O O Si O Si O O O O Si O O O O O O O O O O Si O Si O Si O O O O O Si O O O O O Hf O Hf Hf Hf Hf O O O O Hf O O Hf O O Hf O O Hf O O Hf O O O Hf O O O O Hf O Hf Hf O O O Hf O Hf O Hf O Hf O O Hf O O O O O O O O O O Hf Hf O Hf O Hf O O Hf O O W O O O O W W O O W O W O O W O Na O O O O O Na O O O", "tags": "000101100101110000010110110111000110101010011011010010101100001101010001111121112211212122222212221121112121221222111212111222212112112122122112111111111111111111111111111", "positions_angstrom": [[5.747, 2.725, 7.66], [1.735, 3.892, 5.691], [0.318, 4.396, 7.838], [6.422, 2.929, 9.119], [6.294, 5.914, 7.52], [5.318, 3.704, 11.645], [1.064, 3.891, 10.395], [0.259, 4.372, 6.21], [9.318, 0.576, 5.429], [7.934, 5.881, 12.247], [5.131, 6.697, 5.424], [9.793, 9.642, 10.764], [0.455, 5.039, 9.344], [0.637, 1.936, 12.328], [8.843, 1.992, 6.09], [10.344, 5.91, 5.807], [7.461, 5.685, 8.622], [9.013, 8.357, 6.069], [1.593, 8.544, 7.793], [6.663, 9.181, 11.027], [6.5, 4.325, 5.469], [5.702, 9.091, 9.722], [10.257, 9.929, 12.316], [5.953, 2.95, 6.071], [1.579, 7.959, 9.306], [6.22, 7.901, 11.933], [3.918, 0.04, 8.656], [9.572, 5.502, 10.093], [9.492, 5.719, 11.758], [4.26, 8.963, 9.004], [9.634, 3.344, 5.6], [9.035, 6.769, 6.271], [1.346, 0.962, 8.462], [0.632, 3.502, 11.928], [4.084, 3.033, 12.443], [6.416, 5.857, 5.89], [0.362, 8.652, 10.099], [2.049, 9.017, 6.311], [7.193, 1.762, 9.98], [10.226, 0.905, 8.493], [6.89, 6.43, 9.929], [4.352, 7.884, 7.763], [3.193, 3.701, 6.419], [1.427, 6.343, 9.258], [6.602, 6.391, 11.518], [0.735, 9.336, 5.453], [3.035, 8.387, 9.935], [6.578, 2.851, 12.239], [9.304, 1.963, 7.659], [7.262, 1.492, 11.612], [8.743, 6.346, 7.844], [9.842, 10.011, 7.766], [9.688, 4.128, 12.239], [4.4, 3.028, 5.506], [8.262, 9.088, 10.68], [3.531, 5.275, 6.9], [5.187, 3.421, 10.068], [5.455, 5.29, 11.926], [7.236, 1.981, 5.754], [2.794, 10.474, 6.418], [9.833, 9.723, 6.166], [7.792, 6.409, 5.316], [10.081, 0.891, 13.047], [8.599, 1.419, 12.534], [3.943, 6.858, 6.526], [9.81, 0.626, 10.036], [7.516, 4.09, 8.939], [0.015, 6.747, 12.278], [2.828, 7.73, 5.713], [3.059, 2.506, 7.541], [2.815, 0.906, 7.771], [6.446, 0.1, 11.803], [5.753, 5.575, 20.87], [4.046, 10.421, 18.668], [9.281, 9.628, 16.838], [2.444, 5.162, 17.417], [0.425, 5.638, 24.254], [6.903, 2.494, 18.67], [9.481, 4.259, 19.571], [0.498, 1.227, 20.533], [2.176, 8.303, 23.149], [7.424, 5.639, 24.254], [9.162, 0.273, 20.708], [10.387, 7.751, 18.801], [7.426, 6.891, 22.67], [7.254, 0.494, 15.91], [9.174, 8.302, 23.152], [5.699, 2.767, 20.993], [7.423, 4.167, 22.866], [5.672, 3.052, 23.156], [0.424, 9.418, 22.866], [9.173, 4.491, 24.681], [7.426, 0.387, 24.26], [7.422, 1.641, 22.678], [5.663, 0.206, 20.637], [0.425, 0.386, 24.26], [5.679, 9.74, 24.681], [2.174, 4.489, 24.683], [0.304, 0.609, 16.688], [2.189, 0.212, 20.693], [7.427, 9.42, 22.863], [8.898, 2.838, 20.947], [7.498, 6.62, 20.575], [2.28, 2.779, 20.947], [5.669, 1.683, 24.632], [7.488, 8.804, 14.438], [2.173, 6.931, 24.621], [0.397, 6.953, 20.515], [5.674, 6.934, 24.624], [3.923, 5.639, 24.252], [2.136, 3.722, 18.981], [3.921, 4.166, 22.864], [9.172, 9.738, 24.684], [9.176, 1.681, 24.632], [4.019, 6.733, 20.614], [9.192, 8.177, 21.036], [5.801, 9.228, 19.128], [2.172, 1.679, 24.634], [9.19, 9.31, 19.186], [5.672, 4.493, 24.678], [3.844, 1.255, 20.602], [7.432, 0.027, 18.799], [4.04, 6.984, 15.865], [2.172, 3.049, 23.159], [0.424, 6.89, 22.668], [3.925, 6.892, 22.668], [2.177, 9.737, 24.679], [3.703, 4.972, 19.672], [9.177, 6.932, 24.626], [7.455, 7.999, 19.112], [2.244, 7.694, 20.971], [0.424, 1.639, 22.677], [7.534, 4.968, 19.269], [9.846, 4.913, 17.644], [9.172, 3.051, 23.158], [5.66, 4.116, 19.441], [3.921, 1.64, 22.676], [5.677, 8.303, 23.15], [9.26, 5.675, 20.949], [3.927, 0.386, 24.259], [3.929, 9.419, 22.865], [0.335, 2.751, 19.242], [7.392, 1.36, 20.509], [0.424, 4.166, 22.866], [3.905, 2.459, 18.871], [3.032, 3.377, 13.927], [9.238, 1.999, 17.054], [1.889, 2.181, 17.383], [10.309, 0.752, 14.638], [5.349, 4.988, 17.509], [3.399, 1.024, 17.337], [3.971, 6.123, 17.328], [6.023, 8.949, 16.997], [4.784, 1.478, 16.412], [7.596, 9.029, 16.12], [3.82, 4.382, 15.067], [7.458, 1.959, 16.931], [1.655, 4.212, 13.027], [5.574, 8.099, 20.921], [9.646, 6.149, 16.331], [2.531, 1.933, 14.71], [7.957, 3.885, 13.793], [0.534, 7.092, 15.874], [0.231, 0.146, 18.684], [2.251, 10.357, 16.515], [7.106, 3.26, 15.879], [4.292, 7.461, 18.659], [0.759, 8.039, 13.768], [0.931, 5.151, 19.825], [8.175, 7.252, 16.559], [9.277, 5.213, 14.933]]}, "structure_after_r2SCAN": {"cell_angstrom": [10.5, 10.5, 30.0], "elements": "O O O Si O Si O Si O O O Si Si O Si O Si O O Si O O O Si Si O O O Si Si O Si O Si O Si O Si O Si O O Si O Si O O O O Si O O O O O O O O O O Si O Si O Si O O O O O Si O O O O O Hf O Hf Hf Hf Hf O O O O Hf O O Hf O O Hf O O Hf O O Hf O O O Hf O O O O Hf O Hf Hf O O O Hf O Hf O Hf O Hf O O Hf O O O O O O O O O O Hf Hf O Hf O Hf O O Hf O O W O O O O W W O O W O W O O W O Na O O O O O Na O O O", "tags": "000101100101110000010110110111000110101010011011010010101100001101010001111121112211212122222212221121112121221222111212111222212112112122122112111111111111111111111111111", "positions_angstrom": [[5.747, 2.725, 7.66], [1.735, 3.892, 5.691], [0.318, 4.396, 7.838], [6.395, 2.958, 9.106], [6.294, 5.914, 7.52], [5.306, 3.76, 11.613], [1.041, 3.928, 10.378], [0.259, 4.372, 6.21], [9.318, 0.576, 5.429], [7.952, 6.013, 12.197], [5.131, 6.697, 5.424], [9.785, 9.66, 10.775], [0.441, 5.076, 9.328], [0.627, 2.004, 12.295], [8.843, 1.992, 6.09], [10.344, 5.91, 5.807], [7.461, 5.685, 8.622], [9.013, 8.357, 6.069], [1.593, 8.544, 7.793], [6.638, 9.208, 11.007], [6.5, 4.325, 5.469], [5.722, 9.108, 9.672], [10.242, 9.999, 12.312], [5.953, 2.95, 6.071], [1.578, 7.979, 9.313], [6.142, 7.931, 11.882], [3.918, 0.04, 8.656], [9.568, 5.555, 10.082], [9.508, 5.809, 11.748], [4.264, 8.967, 8.995], [9.634, 3.344, 5.6], [9.035, 6.769, 6.271], [1.346, 0.962, 8.462], [0.575, 3.562, 11.896], [4.025, 3.127, 12.398], [6.416, 5.857, 5.89], [0.356, 8.674, 10.099], [2.049, 9.017, 6.311], [7.122, 1.756, 9.925], [10.226, 0.905, 8.493], [6.867, 6.444, 9.902], [4.352, 7.884, 7.763], [3.193, 3.701, 6.419], [1.429, 6.364, 9.241], [6.592, 6.443, 11.488], [0.735, 9.336, 5.453], [3.041, 8.393, 9.932], [6.527, 2.87, 12.204], [9.304, 1.963, 7.659], [7.185, 1.512, 11.55], [8.743, 6.346, 7.844], [9.842, 10.011, 7.766], [9.648, 4.202, 12.237], [4.4, 3.028, 5.506], [8.247, 9.109, 10.706], [3.531, 5.275, 6.9], [5.161, 3.487, 10.039], [5.47, 5.329, 11.926], [7.236, 1.981, 5.754], [2.794, 10.474, 6.418], [9.833, 9.723, 6.166], [7.792, 6.409, 5.316], [10.003, 0.982, 12.95], [8.564, 1.476, 12.36], [3.943, 6.858, 6.526], [9.8, 0.633, 10.025], [7.516, 4.09, 8.939], [0.091, 6.783, 12.256], [2.828, 7.73, 5.713], [3.059, 2.506, 7.541], [2.815, 0.906, 7.771], [6.372, 0.128, 11.758], [4.992, 6.059, 20.548], [3.263, 10.924, 18.414], [8.603, 10.038, 16.647], [1.752, 5.488, 17.036], [-0.335, 6.122, 23.945], [6.284, 3.009, 18.429], [8.712, 4.693, 19.28], [-0.239, 1.659, 20.266], [1.416, 8.786, 22.841], [6.664, 6.123, 23.945], [8.389, 0.737, 20.382], [9.534, 8.079, 18.486], [6.666, 7.375, 22.362], [6.69, 0.843, 15.512], [8.414, 8.786, 22.844], [4.929, 3.259, 20.685], [6.663, 4.651, 22.558], [4.911, 3.535, 22.848], [-0.336, 9.901, 22.558], [8.413, 4.975, 24.373], [6.666, 0.87, 23.951], [6.662, 2.124, 22.37], [4.936, 0.687, 20.321], [-0.336, 0.869, 23.952], [4.919, 10.223, 24.373], [1.414, 4.973, 24.375], [-0.353, 1.003, 16.584], [1.48, 0.703, 20.497], [6.667, 9.904, 22.554], [8.158, 3.304, 20.682], [6.753, 7.084, 20.274], [1.556, 3.264, 20.622], [4.909, 2.167, 24.324], [6.863, 9.107, 14.168], [1.412, 7.415, 24.313], [-0.366, 7.377, 20.22], [4.914, 7.418, 24.315], [3.163, 6.122, 23.944], [1.372, 4.171, 18.694], [3.161, 4.649, 22.555], [8.412, 10.221, 24.376], [8.416, 2.165, 24.324], [3.256, 7.222, 20.306], [8.449, 8.638, 20.73], [5.035, 9.708, 18.797], [1.412, 2.163, 24.326], [8.425, 9.739, 18.881], [4.912, 4.977, 24.37], [3.121, 1.746, 20.302], [6.666, 0.503, 18.439], [3.175, 7.401, 15.548], [1.412, 3.532, 22.85], [-0.336, 7.374, 22.36], [3.164, 7.375, 22.36], [1.417, 10.22, 24.371], [2.948, 5.486, 19.311], [8.417, 7.416, 24.317], [6.677, 8.483, 18.83], [1.471, 8.146, 20.66], [-0.336, 2.122, 22.368], [6.796, 5.47, 18.964], [9.208, 5.308, 17.389], [8.412, 3.534, 22.849], [4.935, 4.6, 19.126], [3.161, 2.123, 22.368], [4.917, 8.786, 22.841], [8.503, 6.12, 20.66], [3.166, 0.87, 23.951], [3.169, 9.902, 22.557], [-0.424, 3.153, 18.943], [6.65, 1.838, 20.202], [-0.336, 4.649, 22.558], [3.214, 2.975, 18.542], [3.019, 3.616, 13.855], [8.457, 2.241, 16.83], [1.205, 2.583, 17.146], [10.046, 1.042, 14.543], [4.625, 5.543, 17.213], [2.815, 1.553, 17.018], [3.187, 6.592, 17.055], [5.331, 9.341, 16.674], [4.573, 1.823, 16.559], [6.928, 9.448, 15.83], [3.783, 4.85, 14.721], [6.638, 2.291, 16.651], [1.573, 4.321, 13.0], [4.788, 8.589, 20.597], [9.13, 6.678, 16.196], [2.649, 2.282, 14.941], [7.905, 4.058, 13.809], [0.073, 7.612, 15.901], [-0.395, 0.444, 18.528], [1.704, 10.803, 16.33], [6.477, 3.615, 15.576], [3.473, 7.972, 18.342], [1.164, 7.749, 13.916], [0.18, 5.578, 19.552], [7.584, 7.688, 16.314], [8.935, 5.782, 14.732]]}, "run_times": ["melt and quench of 2 cells with the learned potential PET-MAD, 64 runs (171 atoms): 2,325 to 6,696 s each on 4 vCPUs (AMD EPYC, Intel Xeon).", "r²SCAN relaxation, 127 runs (171 atoms): 141 to 1,203 s each on 16 vCPUs (AMD EPYC, Intel Xeon).", "HSE06 single point, 4 runs (171 atoms): 728 to 1,085 s each on 16 vCPUs (AMD EPYC, Intel Xeon)."]}